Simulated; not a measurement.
{"formula": "Y2Ni2Au", "space_group": "Cmmm", "property": "surface energy and work function", "of": {"face": "(0 1 0)", "terminations": ["Au, with Y at 1.77 Å beneath it as cut", "Y, with Ni at 0.94 Å beneath it as cut"]}, "method": {"name": "r²SCAN on a slab", "program": "dft", "known_error": "In our r²SCAN tests, work functions were 0.2 eV too low on average and up to 0.7 (37 faces of 16 crystals), and five elements' mean surface energies within 21% of measurement; compounds' are untested."}, "notes": ["The slab has no spin, so any moment that Ni would take up at the face is left out.", "The surface stress is rough: in our test on one face of a metal, it went from 0.8 to 1.9 N/m with the mesh and the thickness.", "The cut breaks 28.7 Y–Au (3.18 Å), 7.2 Ni–Au (2.71 Å) and 7.2 Y–Y (3.54 Å) bonds per nm², for the two new faces together.", "The slab's two sides differ, so its energy and stress are their means, and any pair of numbers is in the order of the terminations.", "The slab is bare and stoichiometric. A learned potential (PET-OMat) chose its cut and starting positions, from which r²SCAN relaxed it, with its middle held. A reconstruction may have been missed, and no other thickness was tried.", "The values leave out spin–orbit coupling."], "values": {"mean_surface_energy_J_per_m2": 1.22, "work_function_eV": [4.47, 2.83], "mean_tensile_surface_stress_averaged_over_directions_N_per_m": 0.2, "outer_atoms_move_out_from_slab_middle_A": [{"Au": -0.18}, {"Y": -0.06}]}, "structure": {"cell": {"a": 3.803, "b": 13.628, "c": 3.67}, "sites": [["Y", "4i", 0, 0.13, 0], ["Ni", "4j", 0, 0.3009, 0.5], ["Au", "2c", 0.5, 0, 0.5]], "relaxed_in": "r²SCAN", "starting_structure": "a calculated one from the Alexandria database", "slab": {"atoms": 10, "thickness_A": 13.6, "surface_cell": {"a": 3.67, "b": 3.8, "gamma": 90.0}}}, "ground_state": {"method": "r²SCAN", "program": "dft", "energy_above_hull_meV_per_atom": 17, "magnetic_order": "none"}, "notes_on_the_results": {"notes": ["Another cut of this face gives 1.22 J/m²."]}, "run_times": {"this_property": ["The learned potential PET-OMat, first guess at the structure, which DFT may not use (5 atoms): 8 s on 4 vCPUs (AMD EPYC).", "The learned potential PET-OMat, screening and relaxations of candidate slabs, 3 runs (at most 112 atoms): from 44 s (1 face) to 2.0 min (12 faces) on 16 vCPUs (AMD EPYC), summing to 3.5 min.", "r²SCAN relaxation in a fixed cell, 5 runs (cell with vacuum): from 23 s (20 atoms, 49 k-points, 4 steps) to 81 s (20 atoms, 60 k-points, 5 steps) on 16 vCPUs (Intel Xeon), summing to 4.3 min.", "r²SCAN single point, 4 runs: from 63 s (5 atoms, 2,160 k-points) to 2.2 min (10 atoms, 225 k-points, cell with vacuum) on 4 vCPUs (Intel Xeon), summing to 5.9 min.", "r²SCAN single point, 6 runs: from 26 s (10 atoms, 1,080 k-points) to 3.1 min (40 atoms, 60 k-points, cell with vacuum) on 16 vCPUs (Intel Xeon), summing to 7.6 min.", "Together these used 4.5 vCPU-hours.", "These runs were for 5 cuts of its faces together."]}}